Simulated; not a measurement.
{"formula": "CrVMoO7", "space_group": "P-1", "property": "band gap and magnetic moments under pressure", "method": {"name": "r²SCAN+U (U = 1 eV on Cr, 1 eV on V and 2.7 eV on Mo), from cells of slightly less and more volume with the shape and atoms relaxed, at 0 K", "program": "dft", "known_error": "In our tests of r²SCAN on nine mostly stiff crystals without moments, the gap's dE/d ln V was on average 1.0 eV from the measured one and its dE/dP 7 meV per GPa, though a soft crystal's error per GPa can be many times that, and those tests say nothing of a magnet's slopes."}, "notes": ["The remaining notes are on the crystal's structure and ground state.", "In our tests on oxides, the gap in r²SCAN with a U missed measured ones by 0.5 eV on average, and was about as often too wide as too narrow.", "r²SCAN+U can choose the wrong magnetic order, or give one to a crystal that really has none."], "values": {"gap_slope_with_pressure_meV_per_GPa": -26.6, "gap_slope_with_log_volume_eV": 2.1, "least_direct_gap_slope_with_log_volume_eV": 1.14, "log_moment_slope_with_log_volume": 0.14, "hydrostatic_bulk_modulus_GPa": 79.1}, "structure": {"cell": {"a": 5.523, "b": 6.608, "c": 7.867, "alpha": 83.85, "beta": 90.49, "gamma": 78.26}, "sites": [["Cr", "2i", 0.1733, 0.3124, 0.0951], ["V", "2i", 0.3112, 0.7605, 0.164], ["Mo", "2i", 0.2874, 0.7898, 0.6091], ["O", "2i", 0.0591, 0.6822, 0.7181], ["O", "2i", 0.108, 0.6235, 0.0745], ["O", "2i", 0.2062, 0.0123, 0.1119], ["O", "2i", 0.2091, 0.0538, 0.5973], ["O", "2i", 0.3366, 0.7034, 0.3926], ["O", "2i", 0.4105, 0.3092, 0.9149], ["O", "2i", 0.437, 0.2911, 0.2649]], "relaxed_in": "r²SCAN+U (U = 1 eV on Cr, 1 eV on V and 2.7 eV on Mo)", "starting_structure": "a measured one from the Crystallography Open Database"}, "ground_state": {"method": "r²SCAN+U", "program": "dft", "energy_above_hull_meV_per_atom": 5, "band_gap_eV": 2.49, "magnetic_order": "antiferromagnetic"}, "notes_on_the_results": {"notes": ["With 2% less and more volume (steps of 0.02 in ln V), and the shape and atoms relaxed, in the same magnetic order, the pressure changes by +1.43 and −1.73 GPa, which is a bulk modulus of 79.1 GPa. Each 1% of volume changes a by 0.37%, b by 0.34% and c by 0.24%, and the angles too.", "The r²SCAN+U gap changes by −42 meV when squeezed and by +43 meV when stretched, so dE/d ln V is 2.10 eV and dE/dP is −26.6 meV per GPa.", "The least direct gap changes by −22 meV when squeezed and by +24 meV when stretched, so its dE/d ln V is 1.14 eV and its dE/dP is −14.4 meV per GPa.", "The integral of the spin density's size, which is 0.31 μB per atom, changes by −0.25% when squeezed and by +0.30% when stretched, so d ln m/d ln V is 0.14."]}, "run_times": {"this_property": ["r²SCAN+U relaxation in a fixed cell, 11 runs (40 atoms, 80 k-points, spin-polarised): from 92 s (4 steps) to 2.4 min (6 steps) on 16 vCPUs (AMD EPYC), summing to 22 min.", "r²SCAN+U single point with band energies, 3 runs (40 atoms, 80 k-points, bands at 82 k-points, spin-polarised): 68 to 87 s each on 16 vCPUs (AMD EPYC), summing to 3.9 min.", "Together these used 6.8 vCPU-hours."]}}